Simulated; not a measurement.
{"formula": "BaSrTi2O6", "space_group": "Fm-3m", "property": "an insulator's quasiparticle gap, with spin–orbit coupling", "method": {"name": "G₀W₀ with spin–orbit coupling, starting from the crystal as relaxed in r²SCAN", "program": "dft", "run_in": "G₀W₀ with spin–orbit coupling", "as_run": ["G₀W₀ from r²SCAN, by the DFT code, on the structure that r²SCAN relaxed in the DFT code, with the screening's full dependence on frequency and without phonons. Each band edge is then moved as spin–orbit coupling moves it in r²SCAN."], "by_quantity": ["band gap, least direct gap: G₀W₀ from r²SCAN, plus r²SCAN's shift by spin–orbit coupling"], "in_general": "One step of many-body perturbation theory corrects the band edges, usually r²SCAN's. With elements beyond Ni, each then moves as spin–orbit coupling moves it in r²SCAN. Excitons and phonons are left out. On 23 heavy-atom crystals it missed measured gaps by 0.2 eV on average and 0.9 at worst, mostly too wide. Beyond those, CsF's was 0.8 too narrow. Those tests extrapolated the basis, where this calculation takes the DFT code's correction for it, and their errors needn't hold where compact d or f levels form a band edge. The DFT code calculates the quasiparticle levels, and r²SCAN's with and without the coupling. Our own scripts extrapolate the first in k-points, apply the DFT code's correction for the incomplete basis, interpolate them onto the crystal's denser bands, and add the coupling's effect.", "caveats": ["No parameter was fitted to measurement, but r²SCAN is G₀W₀'s usual start here because it came nearest to measured gaps in tests, which may have included this crystal.", "The real crystal has Ba and Sr at random. This is an ordered cubic model of it, in which they alternate."]}, "notes": ["G₀W₀ from r²SCAN, by the DFT code, on the structure that r²SCAN relaxed in the DFT code, with the screening's full dependence on frequency and without phonons. Each band edge is then moved as spin–orbit coupling moves it in r²SCAN."], "caution": "Some of these results are doubtful; see the notes after them.", "values": {"band_gap_by_G₀W₀_plus_r²SCAN's_shift_by_spin–orbit_coupling_in_eV": 3.29, "least_direct_gap_by_G₀W₀_plus_r²SCAN's_shift_by_spin–orbit_coupling_in_eV": 3.29, "excess_of_the_least_direct_gap_over_the_band_gap_by_G₀W₀_plus_r²SCAN's_shift_by_spin–orbit_coupling_in_eV": 0}, "structure": {"cell": {"a": 7.905}, "sites": [["Ba", "4a", 0, 0, 0], ["Sr", "4b", 0.5, 0.5, 0.5], ["Ti", "8c", 0.25, 0.25, 0.25], ["O", "24d", 0, 0.25, 0.25]], "relaxed_in": "r²SCAN", "starting_structure": "a guess, made by putting Sr on some of the Ba sites of a supercell of BaTiO3"}, "notes_on_the_results": {"notes": ["Band gap in G₀W₀, with spin–orbit coupling: 3.29 eV, direct, at Γ. Other k-points, in another valley or along a flat band, lie so near an edge in energy that whether the gap is direct is too close to tell. Without the coupling the band gap is 3.31 eV. The steps and the error that follow are of that gap.", "In r²SCAN, G₀W₀'s two edge states lie 2.21 eV apart. With bare exact exchange in place of r²SCAN's exchange and correlation they would lie 14.3 eV apart, so screening takes back 11.0 eV. The quasiparticles' weights Z are 0.73 at the top and 0.74 at the bottom.", "Convergence: 64 k-points, with the screening and the empty bands cut off at 100 eV, give an unconverged 3.31 eV between the final edge states. Extrapolating the mesh, from 16 and 64 points, changes that by +0.02 eV. The DFT code's own correction for the incomplete basis, taken from two further runs on that finer mesh, one without it and one with it and with the program's own choice of bands and screening cutoff, changes those states' separation by −0.02 eV. The numerical error is about ±0.25 eV, mostly from the basis. That error's share from the basis isn't measured for this crystal, but is taken as 40% of the correction, and at least 0.25 eV.", "The compact d levels of Ti converge very slowly with the basis in GW, so where they form a band edge, the gap rests on the DFT code's correction for that basis, and may be off by a few tenths of an eV. But its accuracy isn't established for Ti, where the error may be larger."], "on_the_method": {"caveats": ["The compact d levels of Ti converge very slowly with the basis in GW, so where they form a band edge, the gap rests on the DFT code's correction for that basis, and may be off by a few tenths of an eV. But its accuracy isn't established for Ti, where the error may be larger.", "The numerical error is about ±0.25 eV, mostly from the basis. That error's share from the basis isn't measured for this crystal, but is taken as 40% of the correction, and at least 0.25 eV."], "uncertainty_of_the_calculation": {"band gap": "0.25 eV"}}}, "run_times": {"this_calculation": ["G₀W₀@r²SCAN quasiparticle energies with their ground state, 2 runs (10 atoms, 320 bands, 100 eV screening cutoff): 16 s (16 k-points) and 37 s (4×4×4 k-mesh) on 4 vCPUs (Intel Xeon).", "G₀W₀@r²SCAN quasiparticle energies without the basis correction, with their ground state (10 atoms, 4×4×4 k-mesh, 320 bands, 100 eV screening cutoff): 82 s on 4 vCPUs (Intel Xeon).", "G₀W₀@r²SCAN quasiparticle energies with the basis correction, with their ground state (10 atoms, 4×4×4 k-mesh, 232 bands, 100 eV screening cutoff): 92 s on 4 vCPUs (Intel Xeon).", "r²SCAN single point with band energies (10 atoms, 4×4×4 k-mesh, bands at 3 k-points): 15 s on 4 vCPUs (Intel Xeon).", "r²SCAN+SOC single point with band energies (10 atoms, 4×4×4 k-mesh, with a search for the band edges over many further k-points): 6 s on 16 vCPUs (Intel Xeon).", "Together these used 18 vCPU-minutes."]}}